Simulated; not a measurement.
{"formula": "ZrNbGe2Sb2", "space_group": "P4mm", "property": "electric field gradients and quadrupole couplings", "method": {"name": "r²SCAN", "program": "dft", "known_error": "In our tests on 74 crystals, 83 quadrupole couplings of various elements lay typically 10% from the measured ones, and within 25% four times in five, though small ones can be far off."}, "notes": ["The gradients are for atoms at rest. Vzz is the tensor's principal value of largest size. A coupling is the size of eQVzz/h, for the isotope's tabulated quadrupole moment Q (Stone, IAEA, INDC(NDS)-0833, 2021). A site's number counts its element's sites in the structure's order.", "Spin–orbit coupling is left out, which can move the gradients at and beside Sb. In our tests it moved some heavy elements' by next to nothing, and Bi's in Bi₂Se₃ by over half."], "caution": "Some of these results are doubtful; see the notes after them.", "values": {"sites": {"Zr": {"Vzz_1e21_V_per_m2": -2.39, "asymmetry": 0.0, "isotope": "91Zr", "quadrupole_coupling_size_MHz": 10.2, "highest_NQR_line_MHz": 3.05}, "Nb": {"Vzz_1e21_V_per_m2": -5.93, "asymmetry": 0.0, "isotope": "93Nb", "quadrupole_coupling_size_MHz": 45.9, "highest_NQR_line_MHz": 7.64}, "Ge": {"Vzz_1e21_V_per_m2": -15.2, "asymmetry": 0.02, "isotope": "73Ge", "quadrupole_coupling_size_MHz": 71.8, "highest_NQR_line_MHz": 12.0}, "Sb1": {"Vzz_1e21_V_per_m2": -0.48, "asymmetry": 0.0, "Vzz_axis": "along c (towards a neighbouring Zr)", "isotope": "121Sb", "quadrupole_coupling_size_MHz": 6.29, "highest_NQR_line_MHz": 1.89}, "Sb2": {"Vzz_1e21_V_per_m2": 11.7, "asymmetry": 0.0, "Vzz_axis": "along c (towards a neighbouring Nb)", "isotope": "121Sb", "quadrupole_coupling_size_MHz": 153, "highest_NQR_line_MHz": 46.0}}}, "structure": {"cell": {"a": 3.773, "c": 8.486}, "sites": [["Zr", "1a", 0, 0, 0], ["Nb", "1b", 0.5, 0.5, 0.4945], ["Ge", "2c", 0.5, 0, 0.2548], ["Sb", "1a", 0, 0, 0.6306], ["Sb", "1b", 0.5, 0.5, 0.853]], "relaxed_in": "r²SCAN", "starting_structure": "a calculated one from the Open Quantum Materials Database"}, "ground_state": {"method": "r²SCAN", "program": "dft", "energy_above_hull_meV_per_atom": 4, "magnetic_order": "none"}, "notes_on_the_results": {"notes": ["At Sb1, a coarser mesh of k-points changes the gradient by 16%.", "By Löwdin's projections, Sb1's p orbital along the axis of Vzz holds 1.12 electrons, and the two across it 1.10 each on average; Sb2's p orbital along the axis of Vzz holds 1.11 electrons, and the two across it 1.19 each on average. These counts move charge from anions to cations, so they compare only between sites with like neighbours, and to about 0.03 electron. In our tests an imbalance of under 0.2 electron followed the gradient poorly.", "At Zr, Nb and Ge, a coarser mesh of k-points may change the gradient by up to a quarter, or by 0.04 × 10²¹ V/m² where it is small."]}, "run_times": {"this_property": ["r²SCAN single point with electric field gradients (6 atoms, 3,150 k-points): 18 s on 16 vCPUs (AMD EPYC).", "r²SCAN single point with electric field gradients (6 atoms, 1,440 k-points): 31 s on 4 vCPUs (AMD EPYC).", "r²SCAN single point (6 atoms, 648 k-points): 22 s on 4 vCPUs (AMD EPYC).", "Together these used 8.3 vCPU-minutes."]}}